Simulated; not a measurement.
{"formula": "AsSeI", "space_group": "C2/m", "property": "relaxed structure and ground state", "method": {"name": "revPBE+D3", "program": "dft", "in_general": "The crystal is relaxed with density functional theory in a plane-wave PAW code, using revPBE+D3, with spin. That is revPBE, a GGA functional, with the D3(BJ) correction for dispersion forces. DFT starts from a learned potential's guess (PET-MAD or PET-OMat) where that lies near the starting structure, and from the starting structure too where the guess goes far. A few collinear magnetic orders are tried wherever a moment survives, and the relaxation keeps the starting symmetry unless such an order lowers it. All this is at 0 K, for perfectly ordered crystals, without zero-point energy, spin–orbit coupling or a Hubbard U.", "caveats": ["Spin–orbit coupling, which is left out, may narrow this gap. In our tests on 207 iodides, pooled over methods from PBE and r²SCAN to hybrids and G₀W₀, it took 0.2 eV off the gap in the median, and up to 0.5."]}, "structure": {"cell": {"a": 12.738, "b": 3.865, "c": 8.534, "beta": 129.29}, "sites": [["As", "4i", 0.139, 0, 0.269], ["Se", "4i", 0.1823, 0, 0.5925], ["I", "4i", 0.4195, 0, 0.141]], "relaxed_in": "revPBE+D3", "starting_structure": "a measured one from the Crystallography Open Database", "before_relaxation": {"space_group": "P2_1/c", "cell": {"a": 8.839, "b": 4.189, "c": 12.729, "beta": 129.99}, "sites": [["As", "4e", 0.2187, 0.1378, 0.3608], ["Se", "4e", 0.0844, 0.5389, 0.1814], ["I", "4e", 0.3577, 0.0106, 0.0819]]}}, "values": {"volume_Å3_per_atom": 27.09, "density_g_per_cm3": 5.74, "formation_energy_eV_per_atom": -0.161, "band_gap_eV": 0.99, "least_direct_gap_eV": 1.16, "magnetic_order": "none"}, "measured": ["The calculation began from the structure of COD 1530126 (Doklady Akademii Nauk SSSR 251, 1396, 1980)."], "notes_on_the_results": {"notes": ["Relaxed AsSeI: space group C2/m, 6 atoms in the primitive cell, 27.09 Å³ per atom, 5.74 g/cm³", "The crystal began in space group P2_1/c with 12 atoms in the primitive cell, and ended within 0.03 Å of this higher symmetry.", "Neighbours: As has 3 Se (1 at 2.45 and 2 at 2.63 Å) and 2 I at 2.98 Å [AsSe₃I₂ square pyramid]. Se has 3 As (1 at 2.45 and 2 at 2.63 Å). I has 2 As at 2.98 Å (81° apart).", "The strongest bonds, judged by their lengths, form chains, and the shortest contact between those is As–As at 3.61 Å.", "DFT ends in this structure from a learned potential's guess, which lay near the starting structure.", "Formation energy: −0.161 eV per atom, from grey As (space group R-3m), trigonal Se (space group P3_121) and solid I₂ (space group Cmce).", "Magnetism: no moments survive from a start with parallel spins.", "Band gap (revPBE+D3): 0.99 eV, indirect, from a point near k = (0.03, 0.21, −0.14) to the zone-boundary point k = (0, 0, 0.5). The least direct gap is 1.16 eV, at a point near k = (0.96, 0, −0.44). Spin–orbit coupling, which is left out, may narrow this gap. In our tests on 207 iodides, pooled over methods from PBE and r²SCAN to hybrids and G₀W₀, it took 0.2 eV off the gap in the median, and up to 0.5. Here k is in the reciprocal axes of the conventional cell."]}, "run_times": {"this_calculation": ["revPBE+D3 single point, 2 runs (spin-polarised): 14 s (6 atoms, 72 k-points) and 29 s (12 atoms, 24 k-points) on 4 vCPUs (Intel Xeon).", "revPBE+D3 relaxation, 4 runs: from 33 s (6 atoms, 72 k-points, 8 steps) to 2.6 min (12 atoms, 24 k-points, 16 steps) on 4 vCPUs, summing to 5.2 min.", "revPBE+D3 relaxation (12 atoms, 120 k-points, 6 steps): 67 s on 16 vCPUs (Intel Xeon).", "revPBE+D3 single point with band energies, 5 runs (6 atoms, 72 k-points): from 4 s (bands at 10 k-points) to 14 s (bands at 139 k-points) on 4 vCPUs (Intel Xeon), summing to 42 s.", "s-dftd3, D3 dispersion energies at several volumes (6 atoms): 1 s on 4 vCPUs (AMD EPYC).", "Together these used 44 vCPU-minutes."]}}